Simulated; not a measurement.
{"formula": "BaZrS3", "space_group": "Pnma", "property": "the gap and the moments in a hybrid functional", "method": {"name": "a hybrid functional, starting from the crystal as relaxed in r²SCAN+rVV10", "program": "dft", "settings": {"hybrid": "r2SCAN0"}, "run_in": "r²SCAN0", "as_run": ["The DFT code calculated the crystal as relaxed in r²SCAN+rVV10, with no atom moved, in r²SCAN0, which has 25% exact exchange at every range, with the rest of exchange and correlation from r²SCAN."], "in_general": "Bands and any moments are made self-consistent in the hybrid from the ground state's magnetic order, with atoms held and without spin–orbit coupling. The less a crystal screens, the more exact exchange it needs. In our tests against 125 nonmagnetic solids' measured gaps, HSE06 was mostly nearer where PBE0 gave under 5 eV, which averaged 0.5 too wide. PBE0 was nearer above. Beyond 6.5 eV both fell short. The DFT code gives the levels and the moments, and our own scripts find the band edges among them."}, "notes": ["The DFT code calculated the crystal as relaxed in r²SCAN+rVV10, with no atom moved, in r²SCAN0, which has 25% exact exchange at every range, with the rest of exchange and correlation from r²SCAN."], "values": {"band_gap_by_r²SCAN0_in_eV": 2.69}, "structure": {"cell": {"a": 7.098, "b": 9.993, "c": 7.011}, "sites": [["Ba", "4c", 0.0467, 0.25, 0.4902], ["Zr", "4a", 0, 0, 0], ["S", "4c", 0.4951, 0.25, 0.5633], ["S", "8d", 0.2105, 0.533, 0.7105]], "relaxed_in": "r²SCAN+rVV10", "starting_structure": "a calculated one from the Materials Project"}, "notes_on_the_results": {"notes": ["Band gap (r²SCAN0): 2.69 eV, direct, at Γ. r²SCAN+rVV10's own gap is 1.33 eV, and direct."]}, "run_times": {"this_calculation": ["r²SCAN0 single point with band energies (20 atoms, 32 k-points, bands at 4 k-points): 38 s on 32 vCPUs (AMD EPYC)."]}}